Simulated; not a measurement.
{"formula": "Ti4Sn2N", "space_group": "I4/mmm", "property": "electric field gradients and quadrupole couplings", "method": {"name": "r²SCAN", "program": "dft", "known_error": "In our tests on 74 crystals, 83 quadrupole couplings of various elements lay typically 10% from the measured ones, and within 25% four times in five, though small ones can be far off."}, "notes": ["The gradients are for atoms at rest. Vzz is the tensor's principal value of largest size. A coupling is the size of eQVzz/h, for the isotope's tabulated quadrupole moment Q (Stone, IAEA, INDC(NDS)-0833, 2021). A site's number counts its element's sites in the structure's order.", "Spin–orbit coupling is left out, which can move the gradients at and beside Sn. In our tests it moved some heavy elements' by next to nothing, and Bi's in Bi₂Se₃ by over half."], "caution": "Some of these results are doubtful; see the notes after them.", "values": {"sites": {"Ti1": {"Vzz_1e21_V_per_m2": -8.34, "asymmetry": 0.59, "isotope": "49Ti", "quadrupole_coupling_size_MHz": 49.8, "highest_NQR_line_MHz": 10.3}, "Ti2": {"Vzz_1e21_V_per_m2": -4.91, "asymmetry": 0.0, "isotope": "49Ti", "quadrupole_coupling_size_MHz": 29.3, "highest_NQR_line_MHz": 6.28}, "Sn": {"Vzz_1e21_V_per_m2": -1.85, "asymmetry": 0.0}, "N": {"Vzz_1e21_V_per_m2": 1.34, "asymmetry": 0.0, "Vzz_axis": "along c (towards a neighbouring Ti)", "isotope": "14N", "quadrupole_coupling_size_MHz": 0.663, "highest_NQR_line_MHz": 0.498}}}, "structure": {"cell": {"a": 4.09, "c": 14.216}, "sites": [["Ti", "4c", 0, 0.5, 0], ["Ti", "4e", 0, 0, 0.1481], ["Sn", "4e", 0, 0, 0.349], ["N", "2a", 0, 0, 0]], "relaxed_in": "r²SCAN", "starting_structure": "a calculated one from the Alexandria database"}, "ground_state": {"method": "r²SCAN", "program": "dft", "energy_above_hull_meV_per_atom": 58, "magnetic_order": "none"}, "notes_on_the_results": {"notes": ["By Löwdin's projections, N's p orbital along the axis of Vzz holds 1.39 electrons, and the two across it 1.43 each on average. These counts move charge from anions to cations, so they compare only between sites with like neighbours, and to about 0.03 electron. In our tests an imbalance of under 0.2 electron followed the gradient poorly.", "At Ti1, Ti2 and Sn, a coarser mesh of k-points may change the gradient by up to a quarter, or by 0.04 × 10²¹ V/m² where it is small."]}, "run_times": {"this_property": ["r²SCAN single point with electric field gradients (7 atoms, 3,200 k-points): 11 s on 16 vCPUs (AMD EPYC).", "r²SCAN single point with electric field gradients (7 atoms, 1,728 k-points): 15 s on 4 vCPUs (AMD EPYC).", "r²SCAN single point (7 atoms, 800 k-points): 16 s on 4 vCPUs (AMD EPYC).", "Together these used 5.0 vCPU-minutes."]}}